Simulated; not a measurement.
{"formula": "EuB6", "space_group": "Pm-3m", "property": "relaxed structure and ground state", "method": {"name": "PBEsol", "program": "dft", "in_general": "The crystal is relaxed with density functional theory in a plane-wave PAW code, using PBEsol, a GGA functional, with spin. DFT starts from a learned potential's guess (PET-MAD or PET-OMat) where that lies near the starting structure, and from the starting structure too where the guess goes far. A few collinear magnetic orders are tried wherever a moment survives, and the relaxation keeps the starting symmetry unless such an order lowers it. All this is at 0 K, for perfectly ordered crystals, without zero-point energy, spin–orbit coupling, a Hubbard U or long-range dispersion forces.", "caveats": ["PBEsol puts Eu's filled 4f levels too high, which narrows the gap of a compound of divalent Eu or closes it, and its volume can be 10% too small."]}, "notes": ["PBEsol puts Eu's filled 4f levels too high, which narrows the gap of a compound of divalent Eu or closes it, and its volume can be 10% too small."], "caution": "Some of these results are doubtful; see the notes after them.", "structure": {"cell": {"a": 4.126}, "sites": [["Eu", "1a", 0, 0, 0], ["B", "6f", 0.2007, 0.5, 0.5]], "relaxed_in": "PBEsol", "starting_structure": "a measured one from the Crystallography Open Database", "before_relaxation": {"space_group": "Pm-3m", "cell": {"a": 4.19}, "sites": [["Eu", "1a", 0, 0, 0], ["B", "6f", 0.2043, 0.5, 0.5]]}}, "values": {"volume_Å3_per_atom": 10.04, "density_g_per_cm3": 5.12, "formation_energy_eV_per_atom": -0.484, "band_gap_eV": 0.0, "magnetic_order": "ferromagnetic", "net_spin_moment_μB_per_formula_unit": 6.82, "largest_atomic_spin_moment_μB": 6.65}, "measured": ["Measured at an unlisted temperature: a = 4.190 Å (Tarascon et al., Solid State Communications, 1981; COD 1008905). The relaxed volume is 4.5% smaller. In the measured cell, the relaxed fractional coordinates put every atom within 0.02 Å of its measured place."], "notes_on_the_results": {"notes": ["Relaxed EuB₆: space group Pm-3m, 7 atoms in the primitive cell, 10.04 Å³ per atom, 5.12 g/cm³", "Neighbours: Eu has 24 B at 3.03 Å. B has 5 B (1 at 1.66 and 4 at 1.75 Å) and 4 Eu at 3.03 Å.", "Formation energy: −0.484 eV per atom, from bcc Eu (space group Im-3m, antiferromagnetic in PBEsol) and α-rhombohedral B (space group R-3m).", "Magnetism: undecided, since the lowest states are too close to rank with confidence. One has opposed spins and no net moment, and the results here are for another, which is ferromagnetic, with a net moment of 6.82 μB per formula unit (μ₀M = 1.131 T). The moments within atomic spheres, whose radii are about 0.4 of each atom's shortest bond and so grow with it, are Eu 6.65 μB.", "This is the lowest state found from four collinear starts. On the structure relaxed from parallel spins, rougher runs with fewer k-points give the states these energies in meV per Eu, by the share of Eu–Eu pairs that are opposed: parallel, 0; 2/3 at 4.13 Å, +0.9; 1/3 at 4.13 Å, +1.4; all at 4.13 Å, +7.6. With the full k-points, and relaxed only where that promised a gain, the best other state lies 2.1 meV per Eu higher.", "Band gap (PBEsol): none, so it is a metal. The density of states at the Fermi level, averaged over about 0.1 eV, is 0.34 per eV per atom. Its spin polarisation is 86%, in favour of the majority spin."]}, "run_times": {"this_calculation": ["PBEsol single point, 8 runs (spin-polarised): from 2 s (7 atoms, 128 k-points) to 21 s (14 atoms, 686 k-points) on 4 vCPUs, summing to 49 s.", "PBEsol relaxation (7 atoms, 9×9×9 k-mesh, spin-polarised, 5 steps): 8 s on 4 vCPUs (AMD EPYC).", "PBEsol single point with band energies (7 atoms, 1,372 k-points, bands at 118 k-points, spin-polarised): 6 s on 4 vCPUs (AMD EPYC).", "Together these used 4.2 vCPU-minutes."]}}